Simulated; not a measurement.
{"formula": "Sr4GeN4", "space_group": "P2_1/c", "property": "orbital make-up of the electronic states", "method": {"name": "r²SCAN, with Löwdin's projections of the states", "program": "our DFT code", "known_error": "In our tests on 61 crystals, our DFT code and VASP agreed within 0.05 eV on a centre and 1 point on a share nine times in ten, but another choice of orbitals often changes a share by 10 to 60% of itself, and typically moves a centre by 0.1 eV, or by 0.3 for an early metal's d and 0.7 for a metal's p."}, "notes": ["Our DFT code projects the states on free atoms' orbitals, made orthogonal by Löwdin's method, and our own script averages over energy, so counts and shares are approximate.", "A shell's centre is the mean energy of the middle 80% of its filled states, over all its element's atoms, and its marks are the means around their 10% and 90% points. Its count includes its share of the bonds, so a formally empty shell has one too.", "What a shell has below the lowest energy that is counted, as in the 2s bands of N, O and F, is left out, so its count can be short.", "Energies are from the valence-band top, and states are counted down to −12 eV, or −17 for Ge 4s. A shell may have gaps between its marks, so its centre is a mean and needn't be a level. Weight in a distant band can pull a mark far out, and the centre too.", "The shares of the highest filled and the lowest empty state are means over any states that are degenerate with them. Those within 0.3 eV can differ, since a flatter band nearby can outweigh that state.", "The empty d shell of Sr is projected on for the shares, and not for the counts.", "The d shell of Sr is wide enough to take in part of the neighbours' states, so its weight in the filled states can be too high.", "The remaining notes are on the crystal's structure and ground state.", "The gap in r²SCAN is typically 20 to 30% too narrow, by our tests."], "caution": "Some of these results are doubtful; see the notes after them.", "structure": {"cell": {"a": 9.773, "b": 6.408, "c": 11.683, "beta": 115.85}, "sites": [["Sr", "4e", 0.044, 0.081, 0.3753], ["Sr", "4e", 0.1548, 0.0792, 0.151], ["Sr", "4e", 0.3547, 0.6489, 0.2291], ["Sr", "4e", 0.4198, 0.2445, 0.4568], ["Ge", "4e", 0.2314, 0.6468, 0.4483], ["N", "4e", 0.0934, 0.7469, 0.511], ["N", "4e", 0.1644, 0.0708, 0.824], ["N", "4e", 0.2987, 0.6211, 0.884], ["N", "4e", 0.3979, 0.5299, 0.6047]], "relaxed_in": "r²SCAN", "starting_structure": "a calculated one from the Open Quantum Materials Database"}, "values": {"filled_shells": {"Ge 4s": {"electrons_per_atom": 1.0, "centre_eV": -9.08, "lower_mark_eV": -14.1, "upper_mark_eV": -5.6}, "Ge 4p": {"electrons_per_atom": 1.3, "centre_eV": -2.82, "lower_mark_eV": -3.1, "upper_mark_eV": -2.4}, "N 2p": {"electrons_per_atom": 4.6, "centre_eV": -1.2, "lower_mark_eV": -3.4, "upper_mark_eV": -0.2}}, "shares_within_0.3_eV_of_the_valence_band_top_percent": {"N 2p": 84, "Sr 4d": 11, "the rest": 4}, "shares_within_0.3_eV_of_the_conduction_band_bottom_percent": {"Sr 4d": 35, "N 2p": 11, "Ge 4s": 1, "the rest": 52}, "shares_of_the_highest_filled_state_percent": {"N 2p": 86, "Sr 4d": 9, "the rest": 5}, "shares_of_the_lowest_empty_state_percent": {"Sr 4d": 32, "N 2p": 5, "Ge 4s": 1, "the rest": 61}}, "ground_state": {"method": "r²SCAN", "program": "our DFT code", "energy_above_hull_meV_per_atom": 0, "magnetic_order": "none"}, "notes_on_the_results": {"notes": ["The rest of the states lies in shells that aren't named, such as most elements' outer s, or in no orbital, as between the atoms. At the conduction-band bottom it is so large that the named shells are a poor description. Most metals' empty p shells aren't projected on, so their neighbours' counts and shares take in part of that weight.", "The remaining notes are on the crystal's structure and ground state.", "Learned potentials relaxed some other structures of this formula and put them higher, and DFT didn't calculate them, so one may still be lower."]}, "run_times": {"this_property": ["Our DFT code, r²SCAN single point with density of states, 2 runs (36 atoms, 36 k-points, 378-point k-mesh for the density of states): 2.2 to 2.6 min each on 16 vCPUs (AMD EPYC).", "Of these, the runs added for the analysis of the shells (methods run: r²SCAN) used 36 vCPU-minutes.", "Of these, the runs added for the analysis of the band edges (methods run: r²SCAN) used 42 vCPU-minutes.", "A calculation may also rest on runs that weren't added for it."]}}